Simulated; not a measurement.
{"formula": "Ga7AlSb8", "space_group": "F-43m", "property": "point defect", "of": {"defect": "Sb on Al's site"}, "method": {"name": "HSE06 supercell at one k-point, with the atoms relaxed from where r²SCAN+rVV10 left them after a search in PBEsol, and corrected for its size, with r²SCAN+rVV10's changes of energy in a larger supercell of 128 atoms", "program": "VASP 6.6.1, with our DFT code for the band gap and the permittivities, and pydefect 0.10.1 for the correction", "known_error": "This sort of defect wasn't checked systematically, but donors' levels deeper than 0.1 eV were 0.3 eV from measured ones on average, and anion vacancies' 0.5 eV; those tests had no larger supercell and no relaxation in the hybrid."}, "notes": ["Charges from +2 to 0 were calculated, in a supercell of 64 atoms whose images lie 12.2 Å apart. There, at one mean-value k-point, away from Γ, VASP relaxed ten defect structures with PBEsol, and then, with r²SCAN+rVV10, the best at each charge that the defect held. A relaxation stops, often at its first step in the second functional, once it is predicted to gain under 4 meV more in the first or 8 meV in the second, and that gain is counted. One that runs out of steps may have up to 50 meV left. The size correction (after Kumagai and Oba) uses a static permittivity of 15.6.", "Only the nearest neighbours are listed, so longer bonds may be left out.", "The remaining notes are on the crystal's structure and ground state.", "Without spin–orbit coupling, a narrow gap in r²SCAN+rVV10 of a compound of Sb, Te, Hg or Tl can be too wide as well as too narrow.", "With spin–orbit coupling a gap in r²SCAN+rVV10 is usually too narrow, so it needn't be nearer the real one than the gap without."], "caution": "Some of these results are doubtful; see the notes after them.", "values": {"host_band_gap_eV": 0.93, "stable_charges": [2, 1, 0], "further_charges_may_be_stable": true, "transition_levels": [{"charges": "+2/+1", "above_valence_band_eV": 0.49, "below_conduction_band_eV": 0.44}, {"charges": "+1/0", "above_valence_band_eV": 0.88, "below_conduction_band_eV": 0.04}], "capture_of_a_carrier": {"charge_before": 1, "captures": "hole", "zero_phonon_line_eV": 0.49, "relaxation_energy_eV": 0.11, "mean_phonon_energy_meV": 19, "huang_rhys_factor": 5.9, "classical_barrier_to_nonradiative_capture_eV": 0.32, "emission_peak_if_radiative_eV": 0.38, "emission_width_at_300_K_eV": 0.18}}, "structure": {"cell": {"a": 12.222}, "sites": [["Ga", "4a", 0, 0, 0], ["Ga", "24g", 0.0002, 0.25, 0.25], ["Al", "4b", 0.5, 0.5, 0.5], ["Sb", "16e", 0.3746, 0.3746, 0.3746], ["Sb", "16e", 0.875, 0.875, 0.875]], "relaxed_in": "r²SCAN+rVV10", "starting_structure": "an ordered model of a disordered alloy, made by putting other elements into a structure from the Materials Project or the Crystallography Open Database and relaxing it with the learned potential PET-OMat"}, "ground_state": {"method": "r²SCAN+rVV10", "program": "our DFT code", "energy_above_hull_meV_per_atom": 1, "magnetic_order": "none"}, "notes_on_the_results": {"notes": ["VASP then relaxed the perfect cell and three of the defect's structures in HSE06, on the same lattice but without dispersion forces. The perfect cell's atoms hardly moved. The valence-band top is the perfect cell's highest level, moved by r²SCAN's step from its k-point to the true top, and the gap of 0.9 eV is HSE06's by our DFT code. These values leave out spin–orbit coupling, which narrows the ground state's gap by 0.21 eV.", "With r²SCAN+rVV10, VASP also relaxed the states that are stable or nearly so in a larger supercell, of 128 atoms whose images lie 17.3 Å apart, and corrected them likewise. That changed their energies by +0.02 eV at +2, +0.06 eV at +1 and +0.24 eV at 0. HSE06 wasn't run in that cell, and its energies at those charges are given the same changes. A still larger cell might move a level by up to as much again, either way.", "As the Fermi level rises through the gap, the defect's charge goes from +2 to +1, then 0. (+2/+1) lies 0.49 eV above the valence-band top and 0.44 eV below the conduction-band bottom. (+1/0) lies 0.88 eV above the valence-band top and 0.04 eV below the conduction-band bottom. No negative state was found to be stable in the gap.", "Counting from the valence-band top, the study from r²SCAN+rVV10's energies, in the same gap, has (+2/+1) at 0.34 eV; (+1/0) at 0.74 eV.", "At a charge of +2, it has 4 Sb at 2.80 Å, where Al had 4 Sb at 2.65 Å. At a charge of +1, with one unpaired electron and 69% of the atoms' spin on four Sb, it has 4 Sb at 2.85 Å, where Al had 4 Sb at 2.65 Å. At a charge of 0, it has 4 Sb at 2.87 Å, where Al had 4 Sb at 2.65 Å, and lies 0.4 Å off the site.", "The defect's own relaxation in HSE06 gained 0.01 eV at +2, 0.01 eV at +1 and 0.01 eV at 0.", "At a charge of +1 the defect can capture a hole from the valence-band top, which frees 0.49 eV. The atoms then move, by 2.8 amu^½ Å in mass-weighted distance, and give 0.11 eV to phonons, so the emission peaks at 0.38 eV. By the forces that set off that motion, the phonons' mean energy is 19 meV, and so the Huang–Rhys factor is 5.9. That makes the band 0.11 eV wide at half its height in the cold, and 0.18 eV at 300 K. The two states' parabolas cross 0.32 eV up, which is the classical barrier to capture without light. Any error in HSE06's gap passes into these energies. Stiff modes rule the phonons' mean energy, so the Huang–Rhys factor is a lower bound. In our one test, HSE06 put the emission of C in GaN 0.6 eV too low.", "No run was made at a negative charge, since the search stops where PBEsol shows no level of the defect's own for more electrons, so such a state isn't ruled out. Not every starting structure settled in the search for a distortion that traps an electron at a charge of +2, so a lower state at a charge of +1 may have been missed."]}, "run_times": {"this_property": ["Our DFT code, r²SCAN single point, 2 runs (16 atoms): 11 s (3×3×3 k-mesh) and 19 s (5×5×5 k-mesh) on 4 vCPUs (AMD EPYC).", "Our DFT code, r²SCAN single point with band energies (16 atoms, 4×4×4 k-mesh, bands at 32 k-points): 13 s on 16 vCPUs (AMD EPYC).", "Our DFT code, r²SCAN single point with band energies, 3 runs (16 atoms, 4×4×4 k-mesh): from 15 s (bands at 4 k-points) to 25 s (bands at 11 k-points) on 4 vCPUs (AMD EPYC), summing to 61 s.", "Our DFT code, HSE06 single point with band energies (16 atoms, 4×4×4 k-mesh, bands at 1 k-point): 1.8 min on 16 vCPUs (AMD EPYC).", "Our DFT code, r²SCAN DFPT Γ-point phonons, permittivity and Born charges with their ground state (16 atoms, 5×5×5 k-mesh, further k-points of its own for the field's response): 2.7 min on 16 vCPUs (AMD EPYC).", "pydefect, finite-size charge corrections, 14 runs: 2 to 3 s each on 4 vCPUs, summing to 37 s.", "Its runs, timed or not, include those on the perfect crystal, and the semilocal search for the defect's structures."]}}